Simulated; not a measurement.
{"formula": "InTi2(PO4)3", "space_group": "R-3c", "property": "electric field gradients and quadrupole couplings", "method": {"name": "r²SCAN+U (U = 1.4 eV on Ti)", "program": "dft", "known_error": "In our tests on 74 crystals, none a known magnet or with a U, 83 quadrupole couplings lay typically 10% from the measured ones, but small ones can be far off, and in four salts with nearly degenerate d orbitals Fe's Mössbauer splittings were mostly 1.6 to 3 times too large."}, "notes": ["The gradients are for atoms at rest. Vzz is the tensor's principal value of largest size. A coupling is the size of eQVzz/h, for the isotope's tabulated quadrupole moment Q (Stone, IAEA, INDC(NDS)-0833, 2021). A site's number counts its element's sites in the structure's order.", "Spin–orbit coupling is left out, which can move the gradients at and beside In. In our tests it moved some heavy elements' by next to nothing, and Bi's in Bi₂Se₃ by over half.", "The remaining notes are on the crystal's structure and ground state.", "In our tests on oxides, the gap in r²SCAN with a U missed measured ones by 0.5 eV on average, and was about as often too wide as too narrow."], "caution": "Some of these results are doubtful; see the notes after them.", "structure": {"cell": {"a": 8.379, "c": 23.479}, "sites": [["In", "6b", 0, 0, 0], ["Ti", "12c", 0, 0, 0.151], ["P", "18e", 0.2818, 0, 0.25], ["O", "36f", 0.0304, 0.1985, 0.8999], ["O", "36f", 0.0585, 0.2103, 0.1986]], "relaxed_in": "r²SCAN+U (U = 1.4 eV on Ti)", "starting_structure": "a guess, made by putting other elements into another crystal's structure, and relaxing or resizing it with learned potentials"}, "values": {"sites": {"In": {"Vzz_1e21_V_per_m2": -5.39, "asymmetry": 0.0, "Vzz_axis": "along c", "isotope": "115In", "quadrupole_coupling_size_MHz": 101, "highest_NQR_line_MHz": 16.8}, "Ti": {"Vzz_1e21_V_per_m2": -1.01, "asymmetry": 0.0, "isotope": "49Ti", "quadrupole_coupling_size_MHz": 6.04, "highest_NQR_line_MHz": 1.29}, "P": {"Vzz_1e21_V_per_m2": -0.62, "asymmetry": 0.91}, "O1": {"Vzz_1e21_V_per_m2": 9.67, "asymmetry": 0.19, "isotope": "17O", "quadrupole_coupling_size_MHz": 5.99, "highest_NQR_line_MHz": 1.78}, "O2": {"Vzz_1e21_V_per_m2": 9.48, "asymmetry": 0.09, "isotope": "17O", "quadrupole_coupling_size_MHz": 5.87, "highest_NQR_line_MHz": 1.76}}}, "ground_state": {"method": "r²SCAN+U", "program": "dft", "energy_above_hull_meV_per_atom": 14, "magnetic_order": "none"}, "notes_on_the_results": {"notes": ["By Löwdin's projections, In's p orbital along the axis of Vzz holds 0.24 electrons, and the two across it 0.15 each on average. These counts move charge from anions to cations, so they compare only between sites with like neighbours, and to about 0.03 electron. In our tests an imbalance of under 0.2 electron followed the gradient poorly.", "Where the asymmetry is near 1, Vzz's sign and axis say little."]}, "run_times": {"this_property": ["r²SCAN+U single point with electric field gradients (36 atoms, 108 k-points): 17 s on 16 vCPUs (Intel Xeon).", "r²SCAN+U single point (36 atoms, 108 k-points): 18 s on 16 vCPUs (Intel Xeon).", "Together these used 9.3 vCPU-minutes."]}}